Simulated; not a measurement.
{"material": "P6₃/mmc Ti₂AlC(0001) on Pm-3n Nb₃Te(110)", "family": "joints between two conductors", "design": {"substrate": "Nb3Te", "film": "Ti2AlC", "fit": 1}, "method": "One abrupt interface between two stoichiometric slabs in vacuum, at 0 K, with the film strained to the substrate. Indices are on the axes of each space group's standard setting. Each crystal was relaxed beforehand in r²SCAN+rVV10 in VASP. The learned potential PET-MAD ranked its faces and endings, and with D3 chose the arrangement, and but for magnetic metals and some other magnets set the film's thinning and inner displacements and each slab's far face, which DFT holds as they are. r²SCAN+rVV10 in our DFT code (PAW, 480 eV, dipole correction) relaxed up to 6 Å on each side of the interface, and the same atoms of each slab alone, for up to three pairs of endings. The values are those of the pair with the highest work of separation less the cost of its two cuts, which is the potential's less what the bare slabs gain in DFT.", "check_against_measurements": {"summary": "The works were compared with published values for 30 pairs. The 6 pairs of solid elements, whose values rest on estimated surface energies, were 0.27 J/m² off (root mean square), but the 24 of a metal on a carbide, nitride or boride, mostly measured as liquid drops and then raised by 28% (the median by which the solid metals' calculated surface energies exceed their liquids' measured surface tensions), were 1.3 J/m² too high on average, and their differences hardly beat predicting none (1.15 against 1.26 J/m²). The work functions of 41 faces, nearly all of elements, were 0.31 eV off, and 0.11 eV too low on average. Works between other compounds, and the distance, are unchecked. About a fifth of the library was added after this comparison: most of its magnets, ordered alloys and semimetals, every crystal of over 24 atoms, and those with Pr, Nd or a noble gas.", "properties": {"work of separation": {"bar": "missed, with an error in a change of 1.18 J/m², against a bar of 0.45 and 1.44 for predicting no change", "least_change_taken_as_resolved": "1.45 J/m²"}, "contact potential": {"bar": "missed, with an error in a change of 0.41 eV, against a bar of 0.30 and 0.82 for predicting no change", "least_change_taken_as_resolved": "0.45 eV"}}}, "warnings": ["Nothing tests how far the two crystals would react in time, or whether this interface could be grown. Other faces, endings or oxygen contents can give very different values."], "caution": "Some of these results are doubtful; see the notes after them.", "substrate": {"formula": "Nb3Te", "space_group": "Pm-3n", "lattice_lengths_A": [5.254, 5.254, 5.254], "face": "(110)", "cells_in_the_ending": 1, "outer_planes_before_relaxing": "Nb₂, Nb₂ at 0.9 Å, Nb₂ at 1.9 Å, Te₂ at 2.8 Å", "on_the_relaxed_bare_face": "each element's outermost atom lies at a depth of 0.0 Å for Nb and 2.7 Å for Te", "bare_work_function_eV": 3.57}, "film": {"formula": "Ti2AlC", "space_group": "P6_3/mmc", "lattice_lengths_A": [3.052, 3.052, 13.682], "face": "(0001)", "cells_in_the_ending": 1, "outer_planes_before_relaxing": "Al, Ti at 2.3 Å", "on_the_relaxed_bare_face": "each element's outermost atom lies at a depth of 0.0 Å for Al, 2.2 Å for Ti and 3.4 Å for C", "note": "The lattice lengths are the unstrained crystal's, and the bare levels the strained film's.", "bare_work_function_eV": 4.26}, "fit": "10 cells of Ti₂AlC(0001) on 2 of Nb₃Te(110), with [1-100] along [001], in 78.1 Å² and 144 atoms; the film is strained by −0.6% and −2.6% in the plane and +0.9% along its normal", "values": {"work_of_separation_J_per_m2": 3.9, "shortest_distance_across_A": 2.56, "contact_potential_eV": 0.69}, "standard_errors": {"work_of_separation_J_per_m2": 0.01, "contact_potential_eV": 0.27, "shortest_distance_across_A": 0.04}, "definitions": {"work_of_separation_J_per_m2": "The energy to part the interface into two relaxed slabs, with the film still strained.", "shortest_distance_across_A": "The shortest distance between an atom of the substrate and one of the film.", "contact_potential_eV": "The film's work function less the substrate's, on the bare faces that join.", "standard_errors": "Rough allowances for tied endings, a field in a slab, charge in r²SCAN's bands or a semimetal's gap on the k-mesh. They aren't statistical, and leave out the method's own error."}, "search": ["the learned potential PET-MAD, with D3's dispersion, relaxed 48 placings of 6 pairs of endings, and has a work of separation of 4.58 J/m² for this one", "Nb₃Te ends, before relaxing and in one cell of its face, in Nb₂, Nb₂ at 0.9 Å, Nb₂ at 1.9 Å, Te₂ at 2.8 Å", "Ti₂AlC ends, before relaxing and in one cell of its face, in Al, Ti at 2.3 Å"], "other_endings": ["in the same DFT with Ti₂AlC ending in Ti, C at 1.1 Å, Ti at 2.3 Å, which ranks 0.02 J/m² behind: contact potential +1.22 eV and work of separation 3.88 J/m², with a bare work function of 4.79 eV for Ti₂AlC and Ti–Nb nearest across (its joined cell's furthest atom, of Nb, moved 0.64 Å)", "in the same DFT with Nb₃Te ending in Te, Nb₂ at 0.9 Å, Nb₂ at 1.9 Å, Nb₂ at 2.8 Å (the cut goes through a plane of Te₂, and leaves it partly filled, with Te) and Ti₂AlC ending in Ti, C at 1.1 Å, Ti at 2.3 Å, which ranks 0.94 J/m² behind: contact potential +0.86 eV and work of separation 3.00 J/m², with a bare work function of 3.93 eV for Nb₃Te, a bare work function of 4.79 eV for Ti₂AlC and Ti–Te nearest across (its joined cell's furthest atom, of Te, moved 0.45 Å)", "another pair of endings ties with the first, in this ranking or in the potential's alone, so its values could have come first"], "bonding": "shortest distance across 2.56 Å (Al–Nb, the film's atom first); contacts within 1.17 times their covalent radii and 0.7 Å of both atoms' shortest: Al–Nb 51.2 per nm² at 2.56–3.06 Å", "structure": {"cell_A": [[5.254, 0.0, 0.0], [0.0, 14.859, 0.0], [0.0, 0.0, 40.32]], "symbols": "Te Te Nb Nb Nb Nb Nb Nb Te Te Nb Nb Nb Nb Nb Nb Te Te Nb Nb Nb Nb Nb Nb Te Te Nb Nb Nb Nb Nb Nb Te Te Nb Nb Nb Nb Nb Nb Te Te Nb Nb Nb Nb Nb Nb Te Te Nb Nb Nb Nb Nb Nb Te Te Nb Nb Nb Nb Nb Nb Ti C Ti Al Ti C Ti Al Ti C Ti Al Ti C Ti Al Ti C Ti Al Ti C Ti Al Ti C Ti Al Ti C Ti Al Ti C Ti Al Ti C Ti Al Ti C Ti Al Ti C Ti Al Ti C Ti Al Ti C Ti Al Ti C Ti Al Ti C Ti Al Ti C Ti Al Ti C Ti Al Ti C Ti Al Ti C Ti Al", "substrate_atoms": 64, "positions_from_the_learned_potential_A": [[0.0, 0.01, 6.7], [2.62, 3.7, 6.7], [2.63, 6.59, 7.68], [5.25, 4.56, 7.67], [1.31, 1.86, 8.62], [3.94, 1.86, 8.62], [2.63, 4.69, 9.46], [5.25, 6.46, 9.45], [0.0, 3.72, 10.42], [2.63, 0.0, 10.42], [2.63, 2.78, 11.32], [5.25, 0.93, 11.32], [1.31, 5.57, 12.26], [3.94, 5.57, 12.26], [2.63, 0.93, 13.19], [0.0, 2.79, 13.19], [0.0, 0.0, 14.12], [2.63, 3.71, 14.12], [2.63, 6.5, 15.05], [0.0, 4.64, 15.05], [1.29, 1.86, 15.91], [3.92, 1.85, 15.91], [2.61, 4.71, 16.87], [0.01, 6.57, 16.93], [5.24, 3.79, 17.74], [2.61, 14.78, 17.74], [2.57, 2.77, 18.55], [5.2, 0.94, 18.56], [1.31, 5.63, 19.65], [3.96, 5.57, 19.69], [2.42, 0.92, 20.32], [5.04, 2.79, 20.32], [0.0, 7.44, 6.7], [2.62, 11.13, 6.7], [2.63, 14.02, 7.68], [5.25, 11.99, 7.67], [1.31, 9.29, 8.62], [3.94, 9.29, 8.62], [2.63, 12.12, 9.46], [5.25, 13.89, 9.45], [0.0, 11.15, 10.42], [2.63, 7.43, 10.42], [2.63, 10.21, 11.32], [5.25, 8.36, 11.32], [1.31, 13.0, 12.26], [3.94, 13.0, 12.26], [2.63, 8.36, 13.19], [0.0, 10.22, 13.19], [0.0, 7.43, 14.12], [2.63, 11.14, 14.12], [2.63, 13.93, 15.05], [0.0, 12.07, 15.05], [1.33, 9.28, 16.02], [3.95, 9.29, 16.01], [2.65, 12.0, 16.94], [5.25, 13.86, 16.87], [0.04, 11.06, 17.95], [2.66, 7.51, 17.95], [2.67, 10.2, 19.01], [0.03, 8.36, 19.01], [1.35, 13.0, 19.69], [3.95, 12.94, 19.65], [2.66, 8.4, 20.93], [0.09, 10.17, 20.93], [4.41, 11.54, 33.62], [2.66, 11.54, 32.45], [3.54, 13.03, 31.29], [4.42, 11.55, 29.02], [3.54, 12.97, 26.76], [2.62, 11.51, 25.54], [4.33, 11.56, 24.38], [2.75, 13.87, 22.16], [4.41, 14.52, 33.62], [2.66, 14.52, 32.45], [3.54, 1.14, 31.29], [4.42, 14.52, 29.02], [3.58, 1.12, 26.82], [2.71, 14.47, 25.67], [4.45, 14.54, 24.41], [3.54, 1.67, 22.5], [1.78, 13.03, 33.62], [0.03, 13.03, 32.45], [0.91, 14.52, 31.29], [1.79, 13.03, 29.02], [0.92, 14.48, 26.79], [0.01, 13.01, 25.6], [1.76, 13.01, 24.5], [5.1, 0.08, 21.09], [4.41, 2.63, 33.62], [2.66, 2.63, 32.45], [3.54, 4.12, 31.29], [4.42, 2.63, 29.02], [3.54, 4.16, 26.78], [2.7, 2.64, 25.69], [4.51, 2.67, 24.6], [2.46, 3.64, 21.09], [1.78, 1.14, 33.62], [0.03, 1.14, 32.45], [0.91, 2.63, 31.29], [1.79, 1.15, 29.02], [0.95, 2.66, 26.82], [0.08, 1.14, 25.69], [1.88, 1.11, 24.61], [0.91, 2.05, 22.5], [4.41, 5.6, 33.62], [2.66, 5.6, 32.45], [3.54, 7.09, 31.29], [4.42, 5.6, 29.02], [3.5, 7.15, 26.7], [2.63, 5.63, 25.59], [4.38, 5.62, 24.48], [2.79, 6.0, 22.19], [1.78, 4.11, 33.62], [0.03, 4.12, 32.45], [0.91, 5.6, 31.29], [1.79, 4.12, 29.02], [0.91, 5.66, 26.75], [0.08, 4.16, 25.66], [1.82, 4.09, 24.41], [0.1, 4.7, 22.15], [4.41, 8.57, 33.62], [2.66, 8.57, 32.45], [3.54, 10.06, 31.29], [4.42, 8.57, 29.02], [3.51, 10.03, 26.65], [2.61, 8.59, 25.43], [4.34, 8.58, 24.24], [2.74, 11.16, 21.72], [1.78, 7.09, 33.62], [0.03, 7.09, 32.45], [0.91, 8.57, 31.29], [1.79, 7.09, 29.02], [0.88, 8.61, 26.65], [5.24, 7.13, 25.53], [1.7, 7.08, 24.37], [0.06, 7.4, 21.71], [1.78, 10.06, 33.62], [0.03, 10.06, 32.45], [0.91, 11.55, 31.29], [1.79, 10.06, 29.02], [0.87, 11.49, 26.7], [5.24, 10.05, 25.44], [1.71, 10.07, 24.25], [0.21, 12.57, 22.19]], "relaxed_positions_A": [[0.0, 0.01, 6.7], [2.62, 3.7, 6.7], [2.63, 6.59, 7.68], [5.25, 4.56, 7.67], [1.31, 1.86, 8.62], [3.94, 1.86, 8.62], [2.63, 4.69, 9.46], [5.25, 6.46, 9.45], [0.0, 3.72, 10.42], [2.63, 0.0, 10.42], [2.63, 2.78, 11.32], [5.25, 0.93, 11.32], [1.31, 5.57, 12.26], [3.94, 5.57, 12.26], [2.63, 0.93, 13.19], [0.0, 2.79, 13.19], [0.0, 0.0, 14.12], [2.63, 3.71, 14.12], [2.63, 6.5, 15.05], [0.0, 4.64, 15.05], [1.3, 1.86, 15.91], [3.93, 1.85, 15.91], [2.62, 4.7, 16.87], [0.02, 6.57, 16.95], [5.25, 3.79, 17.74], [2.62, 14.78, 17.75], [2.59, 2.77, 18.59], [5.22, 0.94, 18.59], [1.32, 5.64, 19.67], [3.98, 5.59, 19.71], [2.44, 0.91, 20.34], [5.06, 2.79, 20.33], [0.0, 7.44, 6.7], [2.62, 11.13, 6.7], [2.63, 14.02, 7.68], [5.25, 11.99, 7.67], [1.31, 9.29, 8.62], [3.94, 9.29, 8.62], [2.63, 12.12, 9.46], [5.25, 13.89, 9.45], [0.0, 11.15, 10.42], [2.63, 7.43, 10.42], [2.63, 10.21, 11.32], [5.25, 8.36, 11.32], [1.31, 13.0, 12.26], [3.94, 13.0, 12.26], [2.63, 8.36, 13.19], [0.0, 10.22, 13.19], [0.0, 7.43, 14.12], [2.63, 11.14, 14.12], [2.63, 13.93, 15.05], [0.0, 12.07, 15.05], [1.33, 9.28, 16.03], [3.96, 9.29, 16.03], [2.66, 12.0, 16.95], [5.25, 13.87, 16.87], [0.05, 11.06, 17.95], [2.67, 7.51, 17.95], [2.67, 10.2, 19.03], [0.03, 8.36, 19.03], [1.37, 12.98, 19.71], [3.97, 12.93, 19.68], [2.65, 8.4, 20.95], [0.07, 10.16, 20.96], [4.39, 11.56, 33.68], [2.65, 11.56, 32.51], [3.53, 13.05, 31.35], [4.41, 11.56, 29.08], [3.51, 12.99, 26.81], [2.59, 11.53, 25.59], [4.3, 11.6, 24.42], [2.8, 13.82, 22.2], [4.39, 14.53, 33.68], [2.65, 14.53, 32.51], [3.53, 1.16, 31.35], [4.41, 14.53, 29.08], [3.55, 1.15, 26.86], [2.68, 14.49, 25.72], [4.42, 14.54, 24.49], [3.55, 1.61, 22.54], [1.77, 13.05, 33.68], [0.02, 13.05, 32.51], [0.9, 14.53, 31.35], [1.78, 13.05, 29.08], [0.89, 14.5, 26.84], [-0.02, 13.02, 25.65], [1.74, 13.04, 24.55], [5.16, 0.06, 21.16], [4.39, 2.64, 33.68], [2.65, 2.64, 32.51], [3.53, 4.13, 31.35], [4.41, 2.65, 29.08], [3.52, 4.17, 26.83], [2.68, 2.66, 25.71], [4.48, 2.69, 24.62], [2.53, 3.65, 21.15], [1.77, 1.16, 33.68], [0.02, 1.16, 32.51], [0.9, 2.65, 31.35], [1.78, 1.16, 29.08], [0.93, 2.66, 26.86], [0.05, 1.15, 25.71], [1.86, 1.11, 24.63], [0.92, 2.12, 22.54], [4.39, 5.62, 33.68], [2.65, 5.62, 32.51], [3.53, 7.1, 31.35], [4.41, 5.62, 29.08], [3.47, 7.16, 26.73], [2.61, 5.64, 25.64], [4.36, 5.63, 24.53], [2.8, 6.01, 22.22], [1.77, 4.13, 33.68], [0.02, 4.13, 32.51], [0.9, 5.62, 31.35], [1.78, 4.13, 29.08], [0.89, 5.67, 26.8], [0.05, 4.18, 25.71], [1.79, 4.11, 24.48], [0.11, 4.72, 22.19], [4.39, 8.59, 33.68], [2.65, 8.59, 32.51], [3.53, 10.08, 31.35], [4.41, 8.59, 29.08], [3.48, 10.04, 26.69], [2.58, 8.6, 25.46], [4.32, 8.57, 24.3], [2.74, 11.14, 21.74], [1.77, 7.1, 33.68], [0.02, 7.1, 32.51], [0.9, 8.59, 31.35], [1.78, 7.1, 29.08], [0.86, 8.62, 26.68], [5.22, 7.14, 25.58], [1.68, 7.07, 24.41], [0.06, 7.41, 21.75], [1.77, 10.07, 33.68], [0.02, 10.07, 32.51], [0.9, 11.56, 31.35], [1.78, 10.08, 29.08], [0.85, 11.5, 26.75], [5.21, 10.07, 25.47], [1.69, 10.11, 24.31], [0.24, 12.54, 22.23]], "largest_force_eV_per_A": 0.021}, "notes_on_the_results": {"warnings": ["The joined cell has rearranged, moving an atom of Al in Ti₂AlC by 1.5 Å, and another search could end elsewhere."]}, "run_times": ["structure search with the learned potential PET-MAD and D3 (144 atoms): 341 s on 16 vCPUs (AMD EPYC).", "r²SCAN+rVV10 relaxation of a slab in our DFT code, 7 runs (64 to 144 atoms): 96 to 888 s each on 16 vCPUs (AMD EPYC, Intel Xeon).", "r²SCAN+rVV10 single point of a slab in our DFT code, 7 runs (64 to 144 atoms): 54 to 463 s each on 16 vCPUs (AMD EPYC, Intel Xeon)."]}